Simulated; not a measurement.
{"formula": "C6H8I4N4Pb", "space_group": "C2/c", "property": "electric field gradients and quadrupole couplings", "method": {"name": "r²SCAN+rVV10", "program": "dft", "known_error": "In our tests on 74 crystals, 83 quadrupole couplings of various elements lay typically 10% from the measured ones, and within 25% four times in five, though small ones can be far off."}, "notes": ["The gradients are for atoms at rest. Vzz is the tensor's principal value of largest size. A coupling is the size of eQVzz/h, for the isotope's tabulated quadrupole moment Q (Stone, IAEA, INDC(NDS)-0833, 2021). A site's number counts its element's sites in the structure's order.", "Spin–orbit coupling is left out, which can move the gradients at and beside Pb and I. In our tests it moved some heavy elements' by next to nothing, and Bi's in Bi₂Se₃ by over half.", "We haven't compared a gradient at Pb with measurement, so the known error doesn't cover it.", "Our tests had no ²H, and no ¹⁴N in a molecule. Where water or a CH₃, NH₃ or NH₄ group turns, a measured coupling is an average, and can be far smaller.", "The remaining notes are on the crystal's structure and ground state.", "Without spin–orbit coupling, the gap in r²SCAN+rVV10 of a compound of Pb, Bi or Po can be far wider than the real one, as it is in PbTe and Bi₂Te₃.", "With spin–orbit coupling a gap in r²SCAN+rVV10 is usually too narrow, so it needn't be nearer the real one than the gap without."], "caution": "Some of these results are doubtful; see the notes after them.", "structure": {"cell": {"a": 8.712, "b": 9.499, "c": 19.168, "beta": 99.34}, "sites": [["Pb", "4e", 0, 0.1495, 0.25], ["C", "8f", 0.0241, 0.3214, 0.8768], ["C", "8f", 0.0667, 0.4488, 0.9064], ["C", "8f", 0.1982, 0.2843, 0.9726], ["N", "8f", 0.1069, 0.2219, 0.9184], ["N", "8f", 0.1736, 0.4234, 0.9656], ["H", "8f", 0.0319, 0.446, 0.39], ["H", "8f", 0.0566, 0.2934, 0.6699], ["H", "8f", 0.0967, 0.1149, 0.9106], ["H", "8f", 0.2331, 0.4993, 0.9975], ["I", "8f", 0.0796, 0.1502, 0.42], ["I", "8f", 0.2436, 0.4116, 0.2452]], "relaxed_in": "r²SCAN+rVV10", "starting_structure": "a measured one from the Crystallography Open Database"}, "values": {"sites": {"Pb": {"Vzz_1e21_V_per_m2": 3.56, "asymmetry": 0.38}, "C1": {"Vzz_1e21_V_per_m2": -3.08, "asymmetry": 0.11}, "C2": {"Vzz_1e21_V_per_m2": -3.03, "asymmetry": 0.19}, "C3": {"Vzz_1e21_V_per_m2": 0.91, "asymmetry": 0.21}, "N1": {"Vzz_1e21_V_per_m2": -3.97, "asymmetry": 0.7, "isotope": "14N", "quadrupole_coupling_size_MHz": 1.96, "highest_NQR_line_MHz": 1.82}, "N2": {"Vzz_1e21_V_per_m2": -4.16, "asymmetry": 0.64, "isotope": "14N", "quadrupole_coupling_size_MHz": 2.06, "highest_NQR_line_MHz": 1.87}, "H1": {"Vzz_1e21_V_per_m2": 2.86, "asymmetry": 0.08, "isotope": "2H", "quadrupole_coupling_size_MHz": 0.198, "highest_NQR_line_MHz": 0.152}, "H2": {"Vzz_1e21_V_per_m2": 2.83, "asymmetry": 0.08, "isotope": "2H", "quadrupole_coupling_size_MHz": 0.195, "highest_NQR_line_MHz": 0.151}, "H3": {"Vzz_1e21_V_per_m2": 2.9, "asymmetry": 0.17, "isotope": "2H", "quadrupole_coupling_size_MHz": 0.2, "highest_NQR_line_MHz": 0.159}, "H4": {"Vzz_1e21_V_per_m2": 2.91, "asymmetry": 0.17, "isotope": "2H", "quadrupole_coupling_size_MHz": 0.201, "highest_NQR_line_MHz": 0.159}, "I1": {"Vzz_1e21_V_per_m2": 16.1, "asymmetry": 0.95, "Vzz_axis": "at 35° to the line to its nearest atom, an H", "isotope": "127I", "quadrupole_coupling_size_MHz": 268, "highest_NQR_line_MHz": 71.4}, "I2": {"Vzz_1e21_V_per_m2": 37.2, "asymmetry": 0.07, "Vzz_axis": "towards a neighbouring Pb", "isotope": "127I", "quadrupole_coupling_size_MHz": 620, "highest_NQR_line_MHz": 186}}}, "ground_state": {"method": "r²SCAN+rVV10", "program": "dft", "energy_above_hull_meV_per_atom": 148, "magnetic_order": "none"}, "notes_on_the_results": {"notes": ["By Löwdin's projections, I1's p orbital along the axis of Vzz holds 1.74 electrons, and the two across it 1.90 each on average; I2's p orbital along the axis of Vzz holds 1.60 electrons, and the two across it 1.93 each on average. These counts move charge from anions to cations, so they compare only between sites with like neighbours, and to about 0.03 electron. In our tests such counts followed large changes of a gradient, but not always those of about 10%.", "Where the asymmetry is near 1, Vzz's sign and axis say little.", "The remaining notes are on the crystal's structure and ground state.", "The ground state's band edges weren't searched for again with spin–orbit coupling, so its gap with that may be too wide."]}, "run_times": {"this_property": ["r²SCAN+rVV10 single point with electric field gradients (46 atoms, 60 k-points): 21 s on 16 vCPUs (AMD EPYC).", "r²SCAN+rVV10 single point (46 atoms, 60 k-points): 42 s on 16 vCPUs (AMD EPYC).", "Together these used 17 vCPU-minutes."]}}